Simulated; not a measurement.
{"formula": "Sr2CaSbN", "space_group": "P4/mmm", "property": "effective masses", "method": {"name": "r²SCAN+rVV10 without spin–orbit coupling or phonons, as the bare bands' conductivity masses, averaged over each edge's carriers at 300 K", "program": "The DFT code and BoltzTraP2 26.3.1", "known_error": "In our tests against HSE06 with spin–orbit coupling, r²SCAN's mean masses were 8% off for the electrons of 12 semiconductors and 13% off for the holes of nine, which were mostly too light."}, "notes": ["A carrier's mass is the harmonic mean over directions.", "The distance to the next band is the least at one k-point, among the states within 0.1 eV of the edge.", "A density-of-states mass gives the effective density of states at 300 K, and can lie under the conductivity mass where a band isn't parabolic.", "Spin–orbit coupling on its heavy atoms can change the masses markedly.", "Spin–orbit coupling splits a degenerate valence top, and can make the holes' density-of-states mass lighter."], "caution": "The crystal's structure or ground state is in some doubt; see the notes after the results.", "values": {"electron_mass_mₑ": 0.23, "electron_masses_by_direction_mₑ": {"in the ab plane": 0.24, "along c": 0.21}, "electron_density_of_states_mass_mₑ": 0.2, "effective_density_of_conduction_states_at_300_K_per_cm3": 2.2e+18, "conduction_bottom_at": "Γ", "distance_to_the_next_conduction_band_eV": 0.15, "hole_mass_mₑ": 0.38, "hole_masses_by_direction_mₑ": {"in the ab plane": 0.32, "along c": 0.56}, "hole_density_of_states_mass_mₑ": 0.56, "effective_density_of_valence_states_at_300_K_per_cm3": 1.1e+19, "valence_top_at": "Γ", "distance_to_the_next_valence_band_eV": 0.0}, "structure": {"cell": {"a": 5.16, "c": 4.865}, "sites": [["Sr", "2e", 0, 0.5, 0.5], ["Ca", "1a", 0, 0, 0], ["Sb", "1c", 0.5, 0.5, 0], ["N", "1b", 0, 0, 0.5]], "relaxed_in": "r²SCAN+rVV10", "starting_structure": "a calculated one from the Alexandria database"}, "ground_state": {"method": "r²SCAN+rVV10", "program": "dft", "energy_above_hull_meV_per_atom": 16, "magnetic_order": "none"}, "notes_on_the_results": {"notes": ["Two bands meet at the valence top.", "The remaining notes are on the crystal's structure and ground state.", "In r²SCAN+rVV10, a gap as narrow as this crystal's is often half the real one, or less."]}, "run_times": {"this_property": ["r²SCAN+rVV10 single point with band energies, 4 runs (5 atoms, 180 k-points): from 8 s (bands at 76 k-points) to 10 s (bands at 65 k-points) on 4 vCPUs (AMD EPYC), summing to 36 s.", "r²SCAN+rVV10 single point with band energies, 2 runs (5 atoms, 180 k-points, bands at 320 k-points): 6 to 9 s each on 16 vCPUs (AMD EPYC).", "BoltzTraP2, band interpolation and Boltzmann transport (5 atoms, 5 bands, 240 irreducible k-points): 9 s on 4 vCPUs (AMD EPYC).", "Together these used 7.0 vCPU-minutes."]}}